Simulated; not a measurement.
{"formula": "SrCa3La2Sb2O12", "space_group": "P1", "property": "band gap", "method": {"name": "HSE06, without phonons or spin–orbit coupling, but for the values that name the coupling", "program": "dft"}, "notes": ["HSE06's band edges were sought on its k-mesh, at points where the ground state's bands lie at or near their edges, and where its own levels pointed to a narrower gap. So a place that symmetry doesn't fix is usually taken from those bands, and is only rough.", "The change that spin–orbit coupling makes to the gap is from HSE06 made self-consistent with it.", "Coordinates of k are in the reciprocal axes of the conventional cell."], "structure": {"cell": {"a": 5.719, "b": 5.911, "c": 8.215, "alpha": 90.05, "beta": 90.09, "gamma": 90.08}, "sites": [["Sr", "1a", 0.0003, -0.0008, 0.0018], ["Ca", "1a", 0.4883, 0.9548, 0.7495], ["Ca", "1a", 0.5005, 0.4031, 0.5016], ["Ca", "1a", 0.9864, 0.4476, 0.2534], ["La", "1a", 0.4722, 0.5019, -0.0004], ["La", "1a", 0.9754, 0.8988, 0.4981], ["Sb", "1a", 0.4854, 0.9536, 0.2541], ["Sb", "1a", 0.9897, 0.4506, 0.7476], ["O", "1a", 0.1005, 0.4926, 0.5199], ["O", "1a", 0.1749, 0.7249, 0.8073], ["O", "1a", 0.2042, 0.7662, 0.2124], ["O", "1a", 0.2703, 0.2682, 0.8039], ["O", "1a", 0.314, 0.2365, 0.1923], ["O", "1a", 0.3811, 1.0058, 0.4827], ["O", "1a", 0.5756, 0.9071, 0.0221], ["O", "1a", 0.6663, 0.6747, 0.3161], ["O", "1a", 0.7103, 0.6369, 0.6944], ["O", "1a", 0.7704, 0.1334, 0.3021], ["O", "1a", 0.8131, 0.1709, 0.6892], ["O", "1a", 0.8798, 0.4209, 0.9792]], "relaxed_in": "r²SCAN", "starting_structure": "a calculated one from the Materials Project"}, "values": {"band_gap_eV": 5.72, "gap_type": "indirect", "valence_top_at": "near k = (0.04, −0.48, 0.32)", "conduction_bottom_at": "Γ", "least_direct_gap_eV": 5.95, "least_direct_gap_at": "Γ", "band_gap_with_spin_orbit_eV": 5.72, "least_direct_gap_with_spin_orbit_eV": 5.95}, "ground_state": {"method": "r²SCAN", "program": "dft", "energy_above_hull_meV_per_atom": 0, "band_gap_eV": 4.66, "band_gap_with_spin_orbit_eV": 4.66, "magnetic_order": "none"}, "notes_on_the_results": {"on_the_method": {"known_error": "In our tests on crystals other than halides to which it gave 4 to 6 eV, HSE06 missed 14 measured band gaps by 0.4 eV on average, nearly always too narrow, and 28 edges of absorption by as much, either way."}}, "run_times": {"this_property": ["HSE06 single point with band energies, 2 runs (20 atoms): 28 s (18 k-points, bands at 1 k-point) and 50 s (24 k-points, bands at 6 k-points) on 16 vCPUs (AMD EPYC).", "HSE06+SOC single point with band energies (20 atoms, 18 k-points, bands at 1 k-point): 2.6 min on 32 vCPUs (AMD EPYC).", "Together these used 1.8 vCPU-hours."]}}